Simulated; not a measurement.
{"formula": "Pd2TiIn", "space_group": "Fm-3m", "property": "surface energy and work function", "of": {"face": "(1 0 0)", "terminations": ["TiIn, with 2 Pd at 1.60 Å beneath it as cut", "2 Pd, with TiIn at 1.60 Å beneath it as cut"]}, "method": {"name": "r²SCAN on a slab", "program": "dft", "known_error": "In our r²SCAN tests, work functions were 0.2 eV too low on average and up to 0.7 (37 faces of 16 crystals), and five elements' mean surface energies within 21% of measurement; compounds' are untested."}, "notes": ["The surface stress is rough: in our test on one face of a metal, it went from 0.8 to 1.9 N/m with the mesh and the thickness.", "The cut breaks 19.5 Pd–In (2.77 Å), 19.5 Pd–Ti (2.77 Å), 9.8 Pd–Pd (3.20 Å) and 9.8 Ti–In (3.20 Å) bonds per nm², for the two new faces together.", "The slab's two sides differ, so its energy and stress are their means, and any pair of numbers is in the order of the terminations.", "The slab is bare and stoichiometric. A learned potential (PET-OMat) chose its cut and starting positions, from which r²SCAN relaxed it, with its middle held. A reconstruction may have been missed, and no other thickness was tried."], "caution": "The crystal's structure or ground state is in some doubt; see the notes after the results.", "values": {"mean_surface_energy_J_per_m2": 1.79, "work_function_eV": [4.05, 4.55], "mean_tensile_surface_stress_averaged_over_directions_N_per_m": 2.6, "outer_atoms_move_out_from_slab_middle_A": [{"Ti": -0.17, "In": 0.12}, {"Pd": -0.11}]}, "structure": {"cell": {"a": 6.401}, "sites": [["Pd", "8c", 0.25, 0.25, 0.25], ["Ti", "4a", 0, 0, 0], ["In", "4b", 0.5, 0.5, 0.5]], "relaxed_in": "r²SCAN", "starting_structure": "a calculated one from the Materials Cloud three-dimensional crystals database, as copied in the data set Massive Atomic Diversity", "slab": {"atoms": 20, "thickness_A": 16.0, "surface_cell": {"a": 4.53, "b": 4.53, "gamma": 90.0}}}, "ground_state": {"method": "r²SCAN", "program": "dft", "energy_above_hull_meV_per_atom": 0, "magnetic_order": "none"}, "notes_on_the_results": {"notes": ["Another cut of this face gives 1.79 J/m².", "The remaining notes are on the crystal's structure and ground state.", "Learned potentials relaxed some other structures of this formula and put them higher, and DFT didn't calculate them, so one may still be lower."]}, "run_times": {"this_property": ["The learned potential PET-OMat, first guess at the structure, which DFT may not use (4 atoms): 6 s on 4 vCPUs (Intel Xeon).", "The learned potential PET-OMat, screening and relaxations of candidate slabs, 3 runs (at most 112 atoms): from 24 s (1 face) to 85 s (8 faces) on 16 vCPUs, summing to 2.3 min.", "r²SCAN relaxation in a fixed cell, 6 runs (cell with vacuum): from 18 s (16 atoms, 64 k-points, 5 steps) to 76 s (32 atoms, 40 k-points, 5 steps) on 16 vCPUs (AMD EPYC), summing to 4.6 min.", "r²SCAN single point, 5 runs (cell with vacuum): from 21 s (20 atoms, 144 k-points) to 76 s (32 atoms, 84 k-points) on 16 vCPUs (AMD EPYC), summing to 3.9 min.", "r²SCAN single point, 6 runs: from 27 s (4 atoms, 3,024 k-points) to 99 s (8 atoms, 1,512 k-points) on 4 vCPUs (AMD EPYC), summing to 5.4 min.", "Together these used 3.2 vCPU-hours.", "These runs were for 6 cuts of its faces together."]}}